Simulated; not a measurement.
{"material": "amorphous SiO₂/largely crystalline HfO₂ with an oxide layer of 75% Ac and 25% Y", "family": "dipole layers between amorphous silica and largely crystalline hafnia", "design": {"dopant": "Y", "codopant": "Ac", "share": 75}, "added_cations_1e14_per_cm2": {"Ac": 5.44, "Y": 1.81}, "method": "Learned potentials made this structure. NEP89 quenched the two films, and PET-MAD relaxed them, and then, with every mass set to 25 u, melted the middle of the stack at 5000 K, held it at 3200 K for 4.5 ps, cooled it to 1400 K in 9 ps and then to 100 K, and relaxed it. r²SCAN at 500 eV (PAW, Γ point, dipole correction) then relaxed it for up to 12 steps, towards 0.12 eV/Å. Atoms tagged 0 stayed where the potentials put them, and those tagged 2 moved as one body. The undoped stacks' and crystalline oxides' values were calculated beforehand in the DFT code, with the same PAW files. A threshold shift is the vacuum step of a blank, which is the same stack with a layer of HfO₂, less this stack's.", "check_against_measurements": "This method missed its check: for six elements, differences between mean shifts were 0.32 V off, where 0.25 was allowed and predicting no change gives 0.44. That supports a large change's direction, and not its size. The other quantities are unchecked. No measured shift was compared for Ac. Measured with Y alone, in other stacks: −0.14 V for 0.1 nm of its oxide, and −0.22 V for 0.7 nm (Zheng et al., IEEE Transactions on Electron Devices, 2022).", "limits": "There is no silicon channel, gate metal or fixed charge, and the layer was put at the interface by hand. The potentials have no explicit long-range electrostatics. PET-MAD's energies favour large dipoles more than r²SCAN's do, so it probably exaggerates differences between layers. The slab's free faces can set its gap. The melt's height is fixed by an assumed volume for each oxide, which the added thickness mostly repeats.", "note": "This is one small glass. Its step scatters from glass to glass by 0.6 to 1.2 V, depending on the layer, so only the mean of many is a prediction. A state's shares are as the DFT code divides it among the atoms, and another division would give other shares.", "zero_of_the_shifts": "The blank only adds HfO₂ to HfO₂, which should shift nothing, yet its vacuum step lies 0.26 ± 0.05 V from that of the stack with no layer, for an unknown cause. So the zero of these shifts is unsure by about that much, and those from the blank were mostly more negative than the measured ones.", "threshold_shift_of_all_cells_V": {"mean": -0.555, "standard_error": 0.07, "cells": 128, "mean_from_the_stack_with_no_layer": -0.291}, "r2SCAN": {"vacuum_step_hafnia_less_silica_eV": -1.52, "slab_gap_eV": 3.692, "highest_filled_state_shares": {"O": 0.95, "Si": 0.01, "Hf": 0.03, "Y": 0.0, "Ac": 0.01}, "lowest_empty_state_shares": {"O": 0.4, "Si": 0.0, "Hf": 0.6, "Y": 0.0, "Ac": 0.0}, "threshold_shift_V": -0.106, "largest_force_left_eV_per_angstrom": 0.082, "dopants": {"Ac": {"effective_coordination_number": 5.57, "oxygen_bond_angstrom": 2.537, "share_of_its_oxygens_on_Si": 0.56, "share_of_its_oxygens_on_Hf": 0.41}, "Y": {"effective_coordination_number": 5.43, "oxygen_bond_angstrom": 2.247, "share_of_its_oxygens_on_Si": 0.64, "share_of_its_oxygens_on_Hf": 0.18}}, "Si_O_Si_bridges": 41, "oxygens_on_one_Si": 14, "O_O_bonds": 0}, "structure_from_the_learned_potentials": {"cell_angstrom": [10.5, 10.5, 30.0], "elements": "O Si O O O O O O O O O O O Si Si Si O O Si Si O O O O Si Si O Si Si O Si O Si O O O O Si O Si Si O O O Si O O O O O Si O O O O O O O Si O Si O Si O O Si Si Si Si O O O O Hf O O O Hf O O O Hf O O Hf O O Hf Hf O O Hf O O O O Hf O O O O Hf Hf O Hf O Hf Hf O Hf O O O Hf O O Hf O O Hf O O O Hf Hf O Hf O O O O Hf Hf O O Hf O O O O O Hf O O O Y Y O O Ac Ac Ac O O Ac O O Ac O O O O O Ac", "tags": "10011000111011110011001000001110011011000111110101101001111000011100110012112122211122112221111112212122222121121222112122112111221221122111222111111111111111111111", "positions_angstrom": [[6.382, 0.988, 12.595], [8.002, 7.991, 6.193], [7.133, 3.147, 7.564], [7.964, 6.574, 9.676], [1.376, 4.89, 10.677], [8.863, 3.274, 5.656], [6.727, 7.056, 5.806], [1.797, 2.548, 8.643], [1.077, 9.052, 14.635], [5.455, 4.044, 12.462], [3.892, 5.957, 16.915], [3.029, 1.208, 6.729], [0.26, 0.423, 9.727], [2.238, 1.615, 13.436], [0.759, 3.75, 11.679], [3.602, 4.514, 16.161], [7.755, 9.486, 5.531], [6.931, 1.698, 5.307], [4.784, 4.698, 11.194], [3.269, 9.297, 12.365], [6.109, 5.636, 7.939], [7.339, 0.576, 7.667], [3.714, 5.968, 11.186], [2.779, 5.827, 8.544], [5.842, 5.8, 6.352], [6.678, 1.872, 8.434], [9.803, 2.257, 8.111], [6.895, 0.259, 6.108], [4.874, 9.224, 9.679], [7.6, 6.964, 14.274], [9.093, 7.583, 14.624], [10.271, 7.116, 8.324], [10.006, 3.238, 6.793], [4.944, 4.413, 15.235], [10.455, 2.797, 10.625], [5.298, 10.439, 6.111], [6.132, 5.345, 10.519], [6.909, 0.784, 11.086], [10.113, 4.796, 7.239], [2.876, 5.554, 6.945], [8.895, 7.682, 8.982], [6.94, 2.059, 10.027], [3.542, 1.925, 14.35], [6.093, 10.137, 10.254], [9.81, 10.11, 10.779], [0.008, 4.634, 17.529], [8.03, 8.326, 7.777], [3.868, 3.877, 10.105], [1.516, 6.285, 6.36], [2.61, 0.288, 12.549], [0.666, 8.673, 13.103], [4.183, 9.732, 8.276], [1.905, 2.878, 12.432], [0.881, 2.665, 6.144], [4.234, 6.1, 6.221], [9.348, 8.712, 10.118], [2.051, 8.182, 12.44], [3.77, 9.164, 10.826], [2.815, 5.175, 10.032], [3.01, 3.944, 6.751], [10.464, 6.344, 6.9], [6.355, 4.455, 5.536], [4.367, 0.51, 7.314], [10.208, 4.373, 12.71], [8.469, 0.384, 11.194], [6.37, 6.398, 9.317], [2.219, 2.569, 7.063], [7.271, 3.165, 5.951], [0.375, 1.99, 9.294], [5.524, 7.75, 9.407], [9.401, 7.14, 5.894], [5.075, 1.674, 8.217], [7.046, 8.351, 17.154], [9.14, 10.055, 24.265], [3.879, 4.56, 20.902], [9.961, 7.547, 13.19], [5.639, 8.592, 22.872], [9.159, 6.062, 20.595], [2.14, 0.815, 22.685], [2.14, 3.34, 22.874], [7.39, 0.849, 24.641], [7.192, 8.423, 19.085], [2.484, 9.422, 19.833], [9.148, 7.556, 19.148], [7.389, 7.473, 23.162], [3.888, 6.1, 24.633], [5.477, 4.434, 18.972], [3.874, 3.199, 19.316], [2.14, 10.057, 24.267], [3.891, 8.907, 24.693], [9.138, 0.809, 22.682], [5.807, 0.68, 20.534], [7.592, 4.805, 20.269], [7.765, 3.747, 14.238], [3.88, 7.11, 20.913], [7.707, 10.228, 19.951], [7.227, 3.295, 18.941], [3.89, 0.849, 24.637], [2.14, 8.59, 22.874], [0.97, 1.412, 14.442], [5.64, 6.066, 22.68], [2.072, 5.7, 20.535], [3.89, 2.224, 23.166], [9.14, 3.335, 22.877], [5.64, 4.809, 24.262], [7.387, 3.659, 24.692], [3.888, 7.476, 23.164], [0.493, 3.196, 18.652], [7.389, 8.907, 24.689], [3.864, 8.171, 18.96], [3.921, 1.673, 20.941], [0.391, 3.656, 24.692], [7.284, 7.26, 21.01], [5.641, 10.058, 24.265], [9.141, 8.586, 22.874], [0.387, 6.097, 24.642], [9.14, 1.039, 20.593], [5.644, 1.859, 18.922], [9.143, 6.059, 22.681], [1.994, 0.699, 20.571], [2.134, 6.064, 22.683], [3.89, 3.659, 24.691], [0.468, 7.25, 21.051], [0.542, 8.482, 19.292], [0.389, 7.47, 23.167], [7.63, 4.028, 17.233], [5.58, 5.781, 20.573], [2.019, 7.037, 18.892], [0.39, 8.906, 24.693], [7.389, 6.1, 24.633], [3.596, 8.886, 17.143], [2.139, 4.808, 24.265], [7.388, 2.222, 23.167], [9.09, 2.399, 19.142], [2.225, 4.299, 19.072], [0.39, 2.221, 23.166], [5.64, 3.341, 22.871], [0.098, 10.175, 20.242], [0.155, 4.774, 20.372], [0.464, 2.039, 21.025], [5.642, 0.815, 22.685], [9.14, 4.807, 24.265], [0.388, 0.847, 24.637], [7.317, 2.028, 21.054], [5.302, 9.489, 19.613], [10.452, 0.011, 15.875], [5.773, 2.663, 14.163], [5.649, 7.009, 18.938], [2.307, 1.718, 18.899], [7.937, 5.157, 12.514], [3.554, 0.832, 16.539], [6.417, 5.925, 16.575], [3.723, 3.204, 17.166], [4.375, 9.025, 13.492], [10.213, 3.847, 15.384], [0.055, 9.857, 12.179], [2.143, 4.701, 15.475], [6.426, 9.553, 14.458], [0.255, 1.956, 17.004], [9.879, 6.59, 15.61], [8.859, 9.174, 14.98], [0.591, 9.099, 17.413], [5.719, 0.883, 15.616], [1.772, 7.135, 16.239]]}, "structure_after_r2SCAN": {"cell_angstrom": [10.5, 10.5, 30.0], "elements": "O Si O O O O O O O O O O O Si Si Si O O Si Si O O O O Si Si O Si Si O Si O Si O O O O Si O Si Si O O O Si O O O O O Si O O O O O O O Si O Si O Si O O Si Si Si Si O O O O Hf O O O Hf O O O Hf O O Hf O O Hf Hf O O Hf O O O O Hf O O O O Hf Hf O Hf O Hf Hf O Hf O O O Hf O O Hf O O Hf O O O Hf Hf O Hf O O O O Hf Hf O O Hf O O O O O Hf O O O Y Y O O Ac Ac Ac O O Ac O O Ac O O O O O Ac", "tags": "10011000111011110011001000001110011011000111110101101001111000011100110012112122211122112221111112212122222121121222112122112111221221122111222111111111111111111111", "positions_angstrom": [[6.396, 0.956, 12.57], [8.002, 7.991, 6.193], [7.133, 3.147, 7.564], [7.96, 6.566, 9.668], [1.348, 4.867, 10.615], [8.863, 3.274, 5.656], [6.727, 7.056, 5.806], [1.797, 2.548, 8.643], [0.957, 8.915, 14.538], [5.46, 3.966, 12.392], [3.778, 5.945, 16.734], [3.029, 1.208, 6.729], [0.296, 0.407, 9.709], [2.243, 1.557, 13.303], [0.73, 3.731, 11.617], [3.514, 4.502, 15.981], [7.755, 9.486, 5.531], [6.931, 1.698, 5.307], [4.766, 4.646, 11.164], [3.183, 9.224, 12.293], [6.109, 5.636, 7.939], [7.339, 0.576, 7.667], [3.692, 5.913, 11.196], [2.779, 5.827, 8.544], [5.842, 5.8, 6.352], [6.678, 1.872, 8.434], [9.803, 2.257, 8.111], [6.895, 0.259, 6.108], [4.872, 9.21, 9.667], [7.41, 7.012, 14.062], [8.928, 7.556, 14.429], [10.271, 7.116, 8.324], [10.006, 3.238, 6.793], [4.907, 4.345, 15.149], [10.402, 2.79, 10.578], [5.298, 10.439, 6.111], [6.092, 5.334, 10.483], [6.895, 0.776, 11.064], [10.113, 4.796, 7.239], [2.876, 5.554, 6.945], [8.895, 7.682, 8.982], [6.903, 2.074, 10.022], [3.568, 1.905, 14.149], [6.081, 10.136, 10.22], [9.8, 10.127, 10.745], [0.088, 4.672, 17.294], [8.03, 8.326, 7.777], [3.851, 3.852, 10.055], [1.516, 6.285, 6.36], [2.559, 0.237, 12.399], [0.561, 8.603, 12.996], [4.183, 9.732, 8.276], [1.859, 2.815, 12.322], [0.881, 2.665, 6.144], [4.234, 6.1, 6.221], [9.349, 8.716, 10.1], [1.925, 8.149, 12.275], [3.759, 9.076, 10.785], [2.804, 5.152, 10.021], [3.01, 3.944, 6.751], [10.464, 6.344, 6.9], [6.355, 4.455, 5.536], [4.367, 0.51, 7.314], [10.195, 4.365, 12.649], [8.467, 0.432, 11.064], [6.366, 6.396, 9.312], [2.219, 2.569, 7.063], [7.271, 3.165, 5.951], [0.378, 1.972, 9.282], [5.541, 7.752, 9.377], [9.401, 7.14, 5.894], [5.075, 1.674, 8.217], [6.89, 8.446, 17.017], [8.984, 10.057, 24.121], [3.76, 4.595, 20.759], [9.83, 7.5, 13.015], [5.484, 8.593, 22.727], [8.998, 6.099, 20.446], [1.984, 0.816, 22.541], [1.985, 3.341, 22.729], [7.235, 0.85, 24.496], [7.039, 8.476, 18.939], [2.319, 9.438, 19.711], [8.985, 7.592, 19.022], [7.233, 7.475, 23.017], [3.732, 6.101, 24.488], [5.35, 4.468, 18.815], [3.742, 3.234, 19.161], [1.985, 10.058, 24.122], [3.735, 8.909, 24.548], [8.982, 0.81, 22.538], [5.656, 0.71, 20.375], [7.434, 4.839, 20.158], [7.742, 3.721, 14.158], [3.73, 7.136, 20.789], [7.552, 10.278, 19.791], [7.083, 3.321, 18.823], [3.734, 0.851, 24.492], [1.984, 8.591, 22.73], [1.054, 1.313, 14.401], [5.485, 6.067, 22.536], [1.925, 5.725, 20.394], [3.734, 2.226, 23.021], [8.984, 3.336, 22.732], [5.484, 4.81, 24.117], [7.231, 3.66, 24.547], [3.733, 7.477, 23.019], [0.364, 3.213, 18.459], [7.233, 8.909, 24.544], [3.719, 8.204, 18.808], [3.764, 1.704, 20.811], [0.236, 3.658, 24.547], [7.127, 7.3, 20.885], [5.485, 10.059, 24.121], [8.986, 8.588, 22.729], [0.232, 6.099, 24.497], [8.995, 1.079, 20.438], [5.499, 1.887, 18.795], [8.988, 6.06, 22.536], [1.84, 0.728, 20.411], [1.978, 6.065, 22.538], [3.735, 3.66, 24.547], [0.303, 7.272, 20.927], [0.399, 8.513, 19.167], [0.234, 7.471, 23.022], [7.58, 4.053, 17.155], [5.44, 5.816, 20.407], [1.878, 7.05, 18.774], [0.235, 8.907, 24.548], [7.234, 6.102, 24.488], [3.456, 8.906, 17.027], [1.984, 4.809, 24.12], [7.233, 2.223, 23.022], [8.962, 2.469, 19.032], [2.073, 4.292, 19.008], [0.235, 2.223, 23.021], [5.484, 3.343, 22.726], [-0.059, 10.22, 20.079], [-0.021, 4.825, 20.177], [0.314, 2.058, 20.91], [5.487, 0.817, 22.54], [8.984, 4.808, 24.121], [0.232, 0.848, 24.492], [7.169, 2.05, 20.924], [5.155, 9.508, 19.499], [10.336, -0.061, 15.72], [5.776, 2.59, 14.114], [5.513, 7.043, 18.781], [2.146, 1.74, 18.754], [7.895, 5.132, 12.385], [3.37, 0.864, 16.375], [6.34, 5.898, 16.383], [3.538, 3.237, 17.052], [4.23, 8.93, 13.46], [10.108, 3.729, 15.179], [-0.03, 9.879, 12.182], [2.096, 4.656, 15.213], [6.248, 9.464, 14.59], [0.054, 1.906, 16.883], [9.619, 6.5, 15.415], [8.752, 9.14, 14.827], [0.403, 9.08, 17.303], [5.628, 0.934, 15.629], [1.542, 6.964, 16.164]]}, "run_times": ["melt and quench of 2 cells with the learned potential PET-MAD, 64 runs (164 atoms): 2,298 to 8,428 s each on 4 vCPUs (AMD EPYC, Intel Xeon).", "r²SCAN relaxation, 128 runs (164 atoms): 363 to 3,059 s each on 16 vCPUs (AMD EPYC, Intel Xeon).", "HSE06 single point, 4 runs (164 atoms): 1,008 to 1,417 s each on 16 vCPUs (AMD EPYC, Intel Xeon)."]}